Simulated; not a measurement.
{"formula": "ScInSe2", "space_group": "R-3m", "property": "infrared spectrum", "method": {"name": "r²SCAN+rVV10, from the harmonic vibrations at Γ and the Born charges, with the response to a field in r²SCAN", "program": "dft", "known_error": "In our tests of r²SCAN on 200 measured infrared and Raman lines of 41 crystals, half of the frequencies were within 1.6% and nine in ten within 7%, soft ones worst, but no intensity was compared with a measurement."}, "notes": ["By symmetry, the optical modes are A1g + Eg, seen in Raman spectra alone; and 2A2u + 2Eu, seen in infrared spectra alone.", "Only a few kinds of bond are examined in naming a mode's motion, so it may also stretch others.", "The lines are at their harmonic, transverse frequencies. Stability away from Γ wasn't calculated. Intensities are areas, averaged over directions and for a mole of the formula as it's written. A relative one has the largest as 100, and is null where symmetry forbids the line. Brackets give the direction of the field that is absorbed. Only the main shares of the kinetic energy are given."], "caution": "Some of these results are doubtful; see the notes after them.", "values": {"infrared_active_lines": 4, "strongest_line_cm-1": null}, "structure": {"cell": {"a": 3.896, "c": 22.827}, "sites": [["Sc", "3a", 0, 0, 0], ["In", "3b", 0, 0, 0.5], ["Se", "6c", 0, 0, 0.2665]], "relaxed_in": "r²SCAN+rVV10", "starting_structure": "a calculated one, made by putting other elements into a structure from the Materials Project or the Crystallography Open Database and relaxing it with the learned potential PET-OMat"}, "ground_state": {"method": "r²SCAN+rVV10", "program": "dft", "energy_above_hull_meV_per_atom": 36, "magnetic_order": "none"}, "notes_on_the_results": {"notes": ["In r²SCAN+rVV10 the gap is only 0.24 eV, under the 0.3 eV that we ask of an infrared spectrum. So the spectrum's numbers are only as calculated, and none but the number of lines counts as a value.", "The Born charges, as means over directions and each element's atoms, are 3.83 for Sc, 2.71 for In and −3.27 for Se. A line's dipole needn't follow from the mean Born charges, since their principal values run from 2.76 to 4.37 for Sc and from 2.03 to 4.08 for In.", "The remaining notes are on the crystal's structure and ground state.", "In r²SCAN+rVV10, a gap as narrow as this crystal's is often half the real one, or less."]}, "run_times": {"this_property": ["r²SCAN+rVV10 finite-difference Γ-point phonons with their ground state (4 atoms, 256 k-points): 27 s on 4 vCPUs (Intel Xeon 6975P-C).", "r²SCAN DFPT permittivity and Born charges with their ground state (4 atoms, 256 k-points, further k-points of its own for the field's response): 45 s on 4 vCPUs (Intel Xeon 6975P-C).", "Together these used 4.8 vCPU-minutes."]}}